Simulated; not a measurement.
{"formula": "Y6IrSb2", "space_group": "P-62m", "property": "orbital make-up of the electronic states", "method": {"name": "r²SCAN+rVV10, with Löwdin's projections of the states", "program": "our DFT code", "known_error": "In our tests on 61 crystals, our DFT code and VASP agreed within 0.05 eV on a centre and 1 point on a share nine times in ten, but another choice of orbitals often changes a share by 10 to 60% of itself, and typically moves a centre by 0.1 eV, or by 0.3 for an early metal's d and 0.7 for a metal's p."}, "notes": ["Our DFT code projects the states on free atoms' orbitals, made orthogonal by Löwdin's method, and our own script averages over energy, so counts and shares are approximate.", "A shell's centre is the mean energy of the middle 80% of its filled states, over all its element's atoms, and its marks are the means around their 10% and 90% points. Its count includes its share of the bonds, so a formally empty shell has one too.", "Energies are from the Fermi level, and states are counted down to −12 eV, or −17 for Y 4d, Sb 5s and Sb 5p. A shell may have gaps between its marks, so its centre is a mean and needn't be a level. Weight in a distant band can pull a mark far out, and the centre too.", "Densities of states are of both spins, and are converged to about 5%, except beside narrow peaks and in dips. Those at the Fermi level are averaged over about 0.1 eV, so beside a steep edge they take in its tail.", "The rest of the states lies in shells that aren't named, such as most elements' outer s, or in no orbital, as between the atoms. Most metals' empty p shells aren't projected on, so their neighbours' counts and shares take in part of that weight.", "The d shell of Y is wide enough to take in part of the neighbours' states, so its weight in the filled states and at the Fermi level can be too high.", "These states are calculated without spin–orbit coupling, which would split Ir 5d and Sb 5p.", "The remaining notes are on the crystal's structure and ground state.", "r²SCAN+rVV10 can give a metal moments that are too large, or that the real one lacks, and can choose the wrong order."], "values": {"filled_shells": {"Y 4d": {"electrons_per_atom": 2.1, "centre_eV": -1.97, "lower_mark_eV": -4.9, "upper_mark_eV": -0.3}, "Ir 5d": {"electrons_per_atom": 8.0, "centre_eV": -2.73, "lower_mark_eV": -3.3, "upper_mark_eV": -2.1}, "Sb 5s": {"electrons_per_atom": 1.5, "centre_eV": -9.9, "lower_mark_eV": -10.3, "upper_mark_eV": -8.6}, "Sb 5p": {"electrons_per_atom": 3.9, "centre_eV": -3.17, "lower_mark_eV": -4.3, "upper_mark_eV": -1.6}}, "states_at_the_fermi_level_per_eV_per_atom": 0.43, "mean_states_per_eV_per_atom_in_ranges_from_the_fermi_level": {"−1.5 to 0 eV": 0.66, "−0.3 to 0 eV": 0.44, "0 to 0.3 eV": 0.72, "0 to 1.5 eV": 0.85}, "shares_at_the_fermi_level_percent": {"Y 4d": 79, "Ir 5d": 4, "Sb 5p": 3, "the rest": 13}, "states_at_the_fermi_level_per_eV_per_atom_of_its_element": {"Y 4d": 0.51, "Ir 5d": 0.17, "Sb 5s": 0.009, "Sb 5p": 0.066}}, "structure": {"cell": {"a": 8.234, "c": 4.145}, "sites": [["Y", "3f", 0.3994, 0, 0], ["Y", "3g", 0.7591, 0, 0.5], ["Ir", "1a", 0, 0, 0], ["Sb", "2d", "1/3", "2/3", 0.5]], "relaxed_in": "r²SCAN+rVV10", "starting_structure": "a calculated one from the Open Quantum Materials Database"}, "ground_state": {"method": "r²SCAN+rVV10", "program": "our DFT code", "energy_above_hull_meV_per_atom": 19, "magnetic_order": "ferromagnetic"}, "notes_on_the_results": {"notes": ["Within 1.5 eV of the Fermi level the density of states, per eV and atom and averaged over about 0.1 eV, is highest (1.19) at +0.35 eV. Within 1.5 eV of the Fermi level it is lowest (0.35) at the lower end of that range."]}, "run_times": {"this_property": ["Our DFT code, r²SCAN+rVV10 single point with density of states (9 atoms, 225 k-points, 1,296-point k-mesh for the density of states, spin-polarised): 73 s on 16 vCPUs (AMD EPYC)."]}}